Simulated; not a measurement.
{"material": "Al₀.₉₃₇₅Ga₀.₀₆₂₅N/Al₀.₀₆₂₅Ga₀.₉₃₇₅N on GaN(0001)", "family": "junctions of wurtzite nitrides and oxides", "design": {"substrate": "GaN", "face": "0001", "first": "Al0.9375Ga0.0625N", "second": "Al0.0625Ga0.9375N"}, "junction": "Al₀.₉₃₇₅Ga₀.₀₆₂₅N/Al₀.₀₆₂₅Ga₀.₉₃₇₅N on GaN(0001)", "substrate": "GaN", "face": "0001", "method": "VASP. Each layer is strained to the substrate's lattice and relaxed in r²SCAN+rVV10. Its band edges are HSE06's, plus the shift that spin–orbit coupling gives the valence edge in r²SCAN. A superlattice of the two, relaxed in r²SCAN, lines them up. An alloy's conduction edge is the centre of its lowest unfolded valley.", "check_against_measurements": {"summary": "Against ten measured wurtzite junctions, all with GaN or ZnO as one side, changes in the barrier for holes were worse than predicting none. That comes from ScAlN on GaN, which missed a second-hand value (Jin et al., 2020, as quoted by Lonergan et al., 2026) by 0.79 eV. Our DFT code gives the same barrier within 0.01, and the cause is unchecked. Scandium was left out of these rules after that was seen. The other nine missed by 0.07 on average, where their measured barriers average only 0.11 and none is over 0.25, so they miss the bar too. Of four barriers for electrons, two came out at about half the measured value, and one at over twice it. Larger barriers are unchecked, and the gaps weren't scored.", "properties": {"barrier for electrons": {"bar": "missed, with only four measured junctions against the six needed, which were 0.18 eV off on barriers that average 0.33", "least_change_taken_as_resolved": "0.35 eV"}, "barrier for holes": {"bar": "missed, with an error in a change of 0.25 eV, or 0.09 without one junction with scandium, where predicting no change has 0.17 and the bar is half of that", "least_change_taken_as_resolved": "0.35 eV"}}, "failed": {"barrier for holes, counting one junction with scandium, which was then left out of the family": "an error in a change of 0.25 eV, against a bar of 0.09 and 0.17 for predicting no change"}}, "limits": "The atoms are at rest and the interfaces abrupt. Each layer is taken as coherent and uniform, whether or not it could be grown so. This method's gaps are mostly too small, by up to about 0.3 eV in cubic III–V compounds, 0.5 in cubic II–VI ones and 0.9 in ZnO, so it can close a narrow gap that is really open. On this polar face the layers' polarisation gives them fields. The barriers are the steps at the interfaces, without those. An alloy's small cell can split its top valence bands without any strain, which lifts its valence edge. The small cell also mixes the valleys, so the conduction edge can lie 0.3 eV above the cell's lowest level, and is then uncertain by about 0.1. The line-up is the mean over two cuts of the alloy's cell, of which the first is shown.", "definition": "A barrier is the step in energy that a carrier meets in passing from the first layer into the second, as the mean of the superlattice's two interfaces. For electrons it is the second layer's conduction edge less the first's, and for holes the first layer's valence edge less the second's.", "barriers_eV": {"HSE06": {"electrons": -1.152, "holes": -0.429}, "HSE06 with spin–orbit coupling": {"electrons": -1.152, "holes": -0.432}}, "alignment_as_calculated": "of type I, with both carriers in the second layer", "fields_along_0001_in_the_superlattices_layers_MV_per_cm": [5.4, -5.0], "first_layer": {"material": "Al0.9375Ga0.0625N", "cell": "one special quasirandom structure of 32 atoms", "unstrained_a_by_Vegards_law_A": 3.107, "mean_strain_in_plane_percent": 2.41, "strain_along_growth_axis_percent": -1.36, "mean_tensile_stress_in_plane_GPa": 10.8, "mean_bond_lengths_A": {"Al–N": 1.912, "Ga–N": 1.963}, "band_gap_eV": {"HSE06": 4.93, "HSE06 with spin–orbit coupling": 4.93}, "HSE06_valleys_above_conduction_edge_eV": {"Γ": [0.0], "U": [1.12, 1.12, 1.12], "K": [1.41], "M": [1.65, 1.65, 1.65]}, "r2SCAN_splitting_of_top_two_valence_bands_by_strain_and_the_cells_low_symmetry_eV": 0.452, "structure_before_relaxing": {"cell_A": [[6.364, 0.0, 0.0], [-3.182, 5.511, 0.0], [0.0, 0.0, 9.824]], "symbols": ["Al", "N", "Al", "N", "Al", "N", "Al", "N", "Al", "N", "Al", "N", "Al", "N", "Al", "N", "Al", "N", "Al", "N", "Al", "N", "Al", "N", "Al", "N", "Al", "N", "Al", "N", "Ga", "N"], "positions_A": [[0.0, 1.837, 1.228], [0.0, 1.837, 3.07], [1.591, 0.919, 3.684], [1.591, 0.919, 0.614], [0.0, 1.837, 6.14], [0.0, 1.837, 7.982], [1.591, 0.919, 8.596], [1.591, 0.919, 5.526], [-1.591, 4.593, 1.228], [-1.591, 4.593, 3.07], [0.0, 3.674, 3.684], [0.0, 3.674, 0.614], [-1.591, 4.593, 6.14], [-1.591, 4.593, 7.982], [0.0, 3.674, 8.596], [0.0, 3.674, 5.526], [3.182, 1.837, 1.228], [3.182, 1.837, 3.07], [4.773, 0.919, 3.684], [4.773, 0.919, 0.614], [3.182, 1.837, 6.14], [3.182, 1.837, 7.982], [4.773, 0.919, 8.596], [4.773, 0.919, 5.526], [1.591, 4.593, 1.228], [1.591, 4.593, 3.07], [3.182, 3.674, 3.684], [3.182, 3.674, 0.614], [1.591, 4.593, 6.14], [1.591, 4.593, 7.982], [3.182, 3.674, 8.596], [3.182, 3.674, 5.526]]}, "structure_after_relaxing": {"cell_A": [[6.364, 0.0, 0.0], [-3.182, 5.511, 0.0], [0.0, 0.0, 9.831]], "symbols": ["Al", "N", "Al", "N", "Al", "N", "Al", "N", "Al", "N", "Al", "N", "Al", "N", "Al", "N", "Al", "N", "Al", "N", "Al", "N", "Al", "N", "Al", "N", "Al", "N", "Al", "N", "Ga", "N"], "positions_A": [[0.0, 1.837, 1.197], [0.0, 1.837, 3.101], [1.589, 0.92, 3.656], [1.591, 0.918, 0.647], [0.0, 1.837, 6.111], [0.0, 1.837, 8.022], [1.591, 0.919, 8.57], [1.588, 0.92, 5.556], [-1.586, 4.596, 1.208], [-1.588, 4.595, 3.11], [0.0, 3.672, 3.656], [0.0, 3.675, 0.647], [-1.589, 4.594, 6.1], [-1.556, 4.613, 8.0], [-0.0, 3.674, 8.57], [0.0, 3.671, 5.556], [3.182, 1.831, 1.208], [3.182, 1.833, 3.11], [4.775, 0.92, 3.656], [4.773, 0.918, 0.647], [3.182, 1.835, 6.1], [3.182, 1.796, 8.0], [4.773, 0.919, 8.57], [4.776, 0.92, 5.556], [1.586, 4.596, 1.208], [1.588, 4.595, 3.11], [3.182, 3.674, 3.651], [3.182, 3.674, 0.704], [1.589, 4.594, 6.1], [1.556, 4.613, 8.0], [3.182, 3.674, 8.572], [3.182, 3.674, 5.557]]}}, "second_layer": {"material": "Al0.0625Ga0.9375N", "cell": "one special quasirandom structure of 32 atoms", "unstrained_a_by_Vegards_law_A": 3.177, "mean_strain_in_plane_percent": 0.16, "strain_along_growth_axis_percent": -0.05, "mean_tensile_stress_in_plane_GPa": 0.8, "mean_bond_lengths_A": {"Al–N": 1.897, "Ga–N": 1.948}, "band_gap_eV": {"HSE06": 3.349, "HSE06 with spin–orbit coupling": 3.346}, "HSE06_valleys_above_conduction_edge_eV": {"Γ": [0.0], "U": [2.1, 2.1, 2.1], "K": [2.98], "M": [3.01, 3.01, 3.01]}, "r2SCAN_splitting_of_top_two_valence_bands_by_strain_and_the_cells_low_symmetry_eV": 0.004, "structure_before_relaxing": {"cell_A": [[6.364, 0.0, 0.0], [-3.182, 5.511, 0.0], [0.0, 0.0, 10.326]], "symbols": ["Al", "N", "Ga", "N", "Ga", "N", "Ga", "N", "Ga", "N", "Ga", "N", "Ga", "N", "Ga", "N", "Ga", "N", "Ga", "N", "Ga", "N", "Ga", "N", "Ga", "N", "Ga", "N", "Ga", "N", "Ga", "N"], "positions_A": [[0.0, 1.837, 1.291], [0.0, 1.837, 3.227], [1.591, 0.919, 3.872], [1.591, 0.919, 0.645], [0.0, 1.837, 6.454], [0.0, 1.837, 8.39], [1.591, 0.919, 9.035], [1.591, 0.919, 5.809], [-1.591, 4.593, 1.291], [-1.591, 4.593, 3.227], [0.0, 3.674, 3.872], [0.0, 3.674, 0.645], [-1.591, 4.593, 6.454], [-1.591, 4.593, 8.39], [0.0, 3.674, 9.035], [0.0, 3.674, 5.809], [3.182, 1.837, 1.291], [3.182, 1.837, 3.227], [4.773, 0.919, 3.872], [4.773, 0.919, 0.645], [3.182, 1.837, 6.454], [3.182, 1.837, 8.39], [4.773, 0.919, 9.035], [4.773, 0.919, 5.809], [1.591, 4.593, 1.291], [1.591, 4.593, 3.227], [3.182, 3.674, 3.872], [3.182, 3.674, 0.645], [1.591, 4.593, 6.454], [1.591, 4.593, 8.39], [3.182, 3.674, 9.035], [3.182, 3.674, 5.809]]}, "structure_after_relaxing": {"cell_A": [[6.364, 0.0, 0.0], [-3.182, 5.511, 0.0], [0.0, 0.0, 10.33]], "symbols": ["Al", "N", "Ga", "N", "Ga", "N", "Ga", "N", "Ga", "N", "Ga", "N", "Ga", "N", "Ga", "N", "Ga", "N", "Ga", "N", "Ga", "N", "Ga", "N", "Ga", "N", "Ga", "N", "Ga", "N", "Ga", "N"], "positions_A": [[-0.0, 1.837, 1.282], [-0.0, 1.837, 3.179], [1.585, 0.922, 3.859], [1.556, 0.939, 0.671], [0.0, 1.837, 6.452], [-0.0, 1.837, 8.399], [1.588, 0.92, 9.043], [1.589, 0.92, 5.811], [-1.59, 4.594, 1.284], [-1.591, 4.593, 3.234], [-0.0, 3.667, 3.859], [0.0, 3.634, 0.671], [-1.589, 4.594, 6.45], [-1.588, 4.594, 8.404], [-0.0, 3.671, 9.043], [-0.0, 3.672, 5.811], [3.182, 1.836, 1.284], [3.182, 1.837, 3.234], [4.779, 0.922, 3.859], [4.808, 0.939, 0.671], [3.182, 1.835, 6.45], [3.182, 1.834, 8.404], [4.776, 0.92, 9.043], [4.775, 0.92, 5.811], [1.59, 4.594, 1.284], [1.591, 4.593, 3.234], [3.182, 3.674, 3.868], [3.182, 3.674, 0.65], [1.589, 4.594, 6.45], [1.588, 4.594, 8.404], [3.182, 3.674, 9.033], [3.182, 3.674, 5.82]]}}, "superlattice_before_relaxing": {"cell_A": [[6.364, 0.0, 0.0], [-3.182, 5.511, 0.0], [0.0, 0.0, 30.241]], "symbols": ["Al", "N", "Al", "N", "Al", "N", "Al", "N", "Al", "N", "Al", "N", "Al", "N", "Al", "N", "Al", "N", "Al", "N", "Al", "N", "Al", "N", "Al", "N", "Al", "N", "Al", "N", "Ga", "N", "Al", "N", "Al", "N", "Al", "N", "Al", "N", "Al", "N", "Al", "N", "Al", "N", "Al", "N", "Al", "N", "Ga", "N", "Ga", "N", "Ga", "N", "Ga", "N", "Ga", "N", "Ga", "N", "Ga", "N", "Ga", "N", "Ga", "N", "Ga", "N", "Ga", "N", "Ga", "N", "Ga", "N", "Ga", "N", "Ga", "N", "Al", "N", "Ga", "N", "Ga", "N", "Ga", "N", "Ga", "N", "Ga", "N", "Ga", "N", "Ga", "N"], "positions_A": [[0.0, 1.837, 1.197], [0.0, 1.837, 3.101], [1.589, 0.92, 3.656], [1.591, 0.918, 0.647], [0.0, 1.837, 6.111], [0.0, 1.837, 8.022], [1.591, 0.919, 8.57], [1.588, 0.92, 5.556], [-1.586, 4.596, 1.208], [-1.588, 4.595, 3.11], [0.0, 3.672, 3.656], [0.0, 3.675, 0.647], [-1.589, 4.594, 6.1], [-1.556, 4.613, 8.0], [0.0, 3.674, 8.57], [0.0, 3.671, 5.556], [3.182, 1.831, 1.208], [3.182, 1.833, 3.11], [4.775, 0.92, 3.656], [4.773, 0.918, 0.647], [3.182, 1.835, 6.1], [3.182, 1.796, 8.0], [4.773, 0.919, 8.57], [4.776, 0.92, 5.556], [1.586, 4.596, 1.208], [1.588, 4.595, 3.11], [3.182, 3.674, 3.651], [3.182, 3.674, 0.704], [1.589, 4.594, 6.1], [1.556, 4.613, 8.0], [3.182, 3.674, 8.572], [3.182, 3.674, 5.557], [0.0, 1.837, 11.028], [0.0, 1.837, 12.932], [1.589, 0.92, 13.486], [1.591, 0.918, 10.478], [-1.586, 4.596, 11.039], [-1.588, 4.595, 12.941], [0.0, 3.672, 13.486], [0.0, 3.675, 10.478], [3.182, 1.831, 11.039], [3.182, 1.833, 12.941], [4.775, 0.92, 13.486], [4.773, 0.918, 10.478], [1.586, 4.596, 11.039], [1.588, 4.595, 12.941], [3.182, 3.674, 13.481], [3.182, 3.674, 10.535], [-0.0, 1.837, 16.028], [-0.0, 1.837, 17.925], [1.585, 0.922, 18.605], [1.556, 0.939, 15.416], [0.0, 1.837, 21.198], [-0.0, 1.837, 23.144], [1.588, 0.92, 23.789], [1.589, 0.92, 20.557], [-1.59, 4.594, 16.03], [-1.591, 4.593, 17.98], [-0.0, 3.667, 18.605], [-0.0, 3.634, 15.416], [-1.589, 4.594, 21.196], [-1.588, 4.594, 23.15], [-0.0, 3.671, 23.789], [-0.0, 3.672, 20.557], [3.182, 1.836, 16.03], [3.182, 1.837, 17.98], [4.779, 0.922, 18.605], [4.808, 0.939, 15.416], [3.182, 1.835, 21.196], [3.182, 1.834, 23.15], [4.776, 0.92, 23.789], [4.775, 0.92, 20.557], [1.59, 4.594, 16.03], [1.591, 4.593, 17.98], [3.182, 3.674, 18.614], [3.182, 3.674, 15.396], [1.589, 4.594, 21.196], [1.588, 4.594, 23.15], [3.182, 3.674, 23.779], [3.182, 3.674, 20.566], [-0.0, 1.837, 26.358], [-0.0, 1.837, 28.255], [1.585, 0.922, 28.935], [1.556, 0.939, 25.747], [-1.59, 4.594, 26.361], [-1.591, 4.593, 28.311], [-0.0, 3.667, 28.935], [-0.0, 3.634, 25.747], [3.182, 1.836, 26.361], [3.182, 1.837, 28.311], [4.779, 0.922, 28.935], [4.808, 0.939, 25.747], [1.59, 4.594, 26.361], [1.591, 4.593, 28.311], [3.182, 3.674, 28.944], [3.182, 3.674, 25.726]]}, "superlattice_after_relaxing": {"cell_A": [[6.364, 0.0, 0.0], [-3.182, 5.511, 0.0], [0.0, 0.0, 30.241]], "symbols": ["Al", "N", "Al", "N", "Al", "N", "Al", "N", "Al", "N", "Al", "N", "Al", "N", "Al", "N", "Al", "N", "Al", "N", "Al", "N", "Al", "N", "Al", "N", "Al", "N", "Al", "N", "Ga", "N", "Al", "N", "Al", "N", "Al", "N", "Al", "N", "Al", "N", "Al", "N", "Al", "N", "Al", "N", "Al", "N", "Ga", "N", "Ga", "N", "Ga", "N", "Ga", "N", "Ga", "N", "Ga", "N", "Ga", "N", "Ga", "N", "Ga", "N", "Ga", "N", "Ga", "N", "Ga", "N", "Ga", "N", "Ga", "N", "Ga", "N", "Al", "N", "Ga", "N", "Ga", "N", "Ga", "N", "Ga", "N", "Ga", "N", "Ga", "N", "Ga", "N"], "positions_A": [[-0.0, 1.837, 1.211], [-0.0, 1.837, 3.101], [1.59, 0.919, 3.662], [1.588, 0.92, 0.655], [-0.0, 1.837, 6.122], [-0.0, 1.837, 8.022], [1.591, 0.919, 8.586], [1.589, 0.92, 5.553], [-1.591, 4.593, 1.206], [-1.59, 4.593, 3.101], [-0.0, 3.673, 3.662], [-0.0, 3.671, 0.655], [-1.589, 4.594, 6.113], [-1.556, 4.613, 8.003], [-0.0, 3.674, 8.586], [-0.0, 3.672, 5.553], [3.182, 1.837, 1.206], [3.182, 1.836, 3.101], [4.774, 0.919, 3.662], [4.776, 0.92, 0.655], [3.182, 1.834, 6.113], [3.182, 1.796, 8.003], [4.773, 0.919, 8.586], [4.775, 0.92, 5.553], [1.591, 4.593, 1.206], [1.59, 4.593, 3.101], [3.182, 3.674, 3.662], [3.182, 3.674, 0.663], [1.588, 4.594, 6.113], [1.555, 4.613, 8.003], [3.182, 3.674, 8.592], [3.182, 3.674, 5.557], [-0.0, 1.837, 11.047], [-0.0, 1.837, 12.939], [1.587, 0.921, 13.512], [1.591, 0.918, 10.483], [-1.584, 4.597, 11.06], [-1.585, 4.596, 12.952], [-0.0, 3.67, 13.512], [-0.0, 3.675, 10.483], [3.182, 1.829, 11.06], [3.182, 1.83, 12.952], [4.776, 0.921, 13.512], [4.772, 0.918, 10.483], [1.584, 4.597, 11.06], [1.585, 4.596, 12.952], [3.182, 3.674, 13.495], [3.182, 3.674, 10.545], [-0.0, 1.837, 16.017], [0.0, 1.837, 17.922], [1.585, 0.922, 18.589], [1.555, 0.939, 15.407], [0.0, 1.837, 21.184], [0.0, 1.837, 23.144], [1.588, 0.92, 23.78], [1.589, 0.92, 20.554], [-1.591, 4.593, 16.017], [-1.591, 4.593, 17.977], [0.0, 3.667, 18.589], [-0.0, 3.632, 15.407], [-1.589, 4.594, 21.182], [-1.588, 4.595, 23.149], [0.0, 3.671, 23.78], [0.0, 3.672, 20.554], [3.182, 1.837, 16.017], [3.182, 1.837, 17.977], [4.779, 0.922, 18.589], [4.809, 0.939, 15.407], [3.182, 1.835, 21.182], [3.182, 1.834, 23.149], [4.776, 0.92, 23.78], [4.775, 0.92, 20.554], [1.591, 4.593, 16.017], [1.591, 4.593, 17.977], [3.182, 3.674, 18.599], [3.182, 3.674, 15.383], [1.589, 4.594, 21.182], [1.588, 4.595, 23.149], [3.182, 3.674, 23.765], [3.182, 3.674, 20.564], [0.0, 1.837, 26.348], [0.0, 1.837, 28.254], [1.584, 0.922, 28.927], [1.556, 0.939, 25.749], [-1.59, 4.594, 26.349], [-1.591, 4.593, 28.312], [0.0, 3.667, 28.927], [0.0, 3.633, 25.749], [3.182, 1.836, 26.349], [3.182, 1.837, 28.312], [4.78, 0.922, 28.927], [4.809, 0.939, 25.749], [1.59, 4.594, 26.349], [1.591, 4.593, 28.312], [3.182, 3.674, 28.936], [3.182, 3.674, 25.726]]}, "run_times": ["r²SCAN+rVV10 relaxation of a strained layer in VASP, 2 runs (32 atoms): 912 to 1,335 s each on 16 vCPUs (AMD EPYC, Intel Xeon).", "r²SCAN and HSE06 levels of a strained layer in VASP, 2 runs (32 atoms): 919 to 3,605 s each on 16 vCPUs (AMD EPYC).", "r²SCAN levels of a strained layer, without and with spin–orbit coupling, in VASP, 2 runs (32 atoms): 370 to 864 s each on 16 vCPUs (Intel Xeon).", "r²SCAN relaxation of the superlattice in VASP, 2 runs (96 atoms): 2,254 to 4,883 s each on 60 vCPUs (AMD EPYC)."]}